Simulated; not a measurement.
{"formula": "BaSrZr2O6", "space_group": "Cmmm", "property": "elastic stiffness", "method": {"name": "r²SCAN, from the stresses under strains of about 1% with the atoms relaxed, at 0 K", "program": "dft", "known_error": "In our tests of r²SCAN on semiconductors and insulators without moments, the bulk modulus was typically 6% from the measured one (167 crystals), and the shear modulus 4%, mostly too high (57)."}, "notes": ["The constants are the independent ones, in Voigt's notation, with x along a and y in the plane of a and b.", "The first three moduli are a polycrystal's, as Hill's means of Reuss's and Voigt's bounds, and they give the sound speeds and the Debye temperature. The hydrostatic bulk modulus is a single crystal's, in the limit of zero pressure. The minimum conductivity is Cahill's estimate of what vibrations alone would carry in the same solid fully disordered, at high temperature, and isn't the crystal's.", "An elastically stable crystal can still have unstable vibrations.", "The remaining notes are on the crystal's structure and ground state.", "The gap in r²SCAN is typically 20 to 30% too narrow, by our tests."], "structure": {"cell": {"a": 8.279, "b": 8.332, "c": 4.196}, "sites": [["Ba", "2a", 0, 0, 0], ["Sr", "2b", 0.5, 0, 0], ["Zr", "4f", 0.25, 0.25, 0.5], ["O", "4e", 0.25, 0.25, 0], ["O", "4h", 0.2881, 0, 0.5], ["O", "4j", 0, 0.218, 0.5]], "relaxed_in": "r²SCAN", "starting_structure": "a calculated one from the Materials Project"}, "values": {"bulk_modulus_GPa": 157, "shear_modulus_GPa": 95.7, "young_modulus_GPa": 239, "poisson_ratio": 0.25, "elastically_stable": true, "elastic_constants_GPa": {"C11": 289, "C12": 60.7, "C13": 99.2, "C22": 289, "C23": 98.0, "C33": 330, "C44": 90.9, "C55": 88.0, "C66": 86.1}, "density_g_per_cm3": 5.78, "hydrostatic_bulk_modulus_GPa": 156, "bulk_modulus_bounds_GPa": [156, 158], "shear_modulus_bounds_GPa": [95.0, 96.4], "universal_anisotropy_index": 0.09, "bulk_over_shear_modulus": 1.64, "young_moduli_along_x_y_z_GPa": [256, 256, 275], "linear_compressibilities_along_x_y_z_per_TPa": [2.41, 2.42, 1.59], "longitudinal_sound_speed_km_per_s": 7.02, "transverse_sound_speed_km_per_s": 4.07, "mean_sound_speed_km_per_s": 4.52, "debye_temperature_K": 552, "minimum_lattice_thermal_conductivity_W_per_m_K": 1.4}, "ground_state": {"method": "r²SCAN", "program": "dft", "energy_above_hull_meV_per_atom": 22, "magnetic_order": "none"}, "run_times": {"this_property": ["r²SCAN relaxation in a fixed cell for the elastic constants, 3 runs (10 atoms, 128 k-points): from 6 s (4 steps) to 8 s (3 steps) on 16 vCPUs (AMD EPYC), summing to 20 s.", "r²SCAN relaxation in a fixed cell for the elastic constants, 4 runs (10 atoms, 128 k-points): from 8 s (1 step) to 26 s (4 steps) on 4 vCPUs, summing to 61 s.", "Together these used 9.4 vCPU-minutes."]}}